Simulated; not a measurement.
{"formula": "Ba12Au6Al", "space_group": "Im-3", "property": "relaxed structure and formation energy", "method": {"name": "r²SCAN", "program": "dft", "known_error": "On alloys and other crystals with few anions or none in our tests, it missed measured formation enthalpies by 0.05 eV per atom and volumes by 1.5% on average. Its competing phases and elements may have used any of our builds. Put on one zero, their energies agreed within 0.13 meV per atom in nine of ten, but about one magnetic run in fifty ended in another state."}, "notes": ["A learned potential took the relaxation's first steps, and DFT finished it. No distortion of lower symmetry was looked for, except any that an order of spins or orbitals brings, so the crystal may be unstable against one.", "The values with spin–orbit coupling rest on a further run, with no atom moved and the spins started along c. All the others leave it out.", "In our tests the cohesive energies of 22 transition metals missed by 0.4 eV per atom on average, and a compound carries its elements' errors in proportion.", "The states at the Fermi level are averaged over about 0.1 eV.", "The formation energy is relative to bcc Ba, fcc Au and fcc Al."], "caution": "Some of these results are doubtful; see the notes after them.", "structure": {"cell": {"a": 11.599}, "sites": [["Ba", "24g", 0, 0.1765, 0.3035], ["Au", "12e", 0.1272, 0, 0.5], ["Al", "2a", 0, 0, 0]], "relaxed_in": "r²SCAN", "before_relaxation": {"source": "a calculated one from the Alexandria database", "space_group": "Im-3", "cell": {"a": 11.663}, "sites": [["Ba", "24g", 0, 0.1775, 0.3009], ["Au", "12e", 0.1263, 0, 0.5], ["Al", "2a", 0, 0, 0]]}}, "values": {"formation_energy_eV_per_atom": -0.513, "cohesive_energy_eV_per_atom": 3.07, "band_gap_eV": 0.0, "states_at_fermi_level_per_eV_per_atom": 0.76, "unenhanced_sommerfeld_coefficient_mJ_per_K2_per_mol_of_atoms": 1.79, "density_g_per_cm3": 6.08, "volume_Å3_per_atom": 41.07, "magnetic_order": "ferrimagnetic", "kind_of_order_is_decided_in_this_method": true, "net_moment_μB_per_formula_unit": 0.36, "formation_energy_with_spin_orbit_eV_per_atom": -0.51, "band_gap_with_spin_orbit_eV": 0.0, "dimensions_of_bonding": 3, "is_polar": false, "nearest_neighbours_Å": {"Au–Au": 2.95, "Ba–Au": 3.22, "Ba–Al": 4.07}, "neighbours": {"Ba": "3 Au (1 at 3.22 and 2 at 3.40 Å), 1 Al at 4.07 Å and 1 Ba at 4.09 Å", "Au": "1 Au at 2.95 Å and 6 Ba (2 at 3.22 and 4 at 3.40 Å)", "Al": "12 Ba at 4.07 Å [icosahedron]"}, "energy_above_hull_meV_per_atom": null}, "notes_on_the_results": {"notes": ["The energy above the hull has no value, since the competing phases weren't searched for spins that no one atom holds, which could lower them too. Nor were the elements, so the formation energy may be too low. The crystal's state without spin lies at least 54 meV per atom above the hull, by our list of measured and predicted phases in the same method, and perhaps much more.", "The spin density's absolute value adds up to 4.41 μB per formula unit, and the moments within atomic spheres, without their signs, to 0.26. Before it's relaxed, this state lies 8.4 meV per atom below the one without spin. Another pattern of the spins is too close in energy to rank, so the pattern is in doubt, and with it the bands near the Fermi level. DFT often gives a metal weak moments that the real one lacks, so this one's may not be real.", "In its magnetic order, a distortion shifts atoms by up to 0.08 Å, which is averaged out in the structure that is given.", "Its states at the Fermi level have no value with spin–orbit coupling, since the ground state and the further runs with it and without it don't all have the same net moment, which may or may not be the coupling's doing."]}, "run_times": {"relaxation_and_ground_state": ["The learned potential PET-MAD, first guess at the structure, which DFT may not use (19 atoms): 10 s on 4 vCPUs (AMD EPYC).", "r²SCAN single point, 2 runs (19 atoms): 31 s (4×4×4 k-mesh, light settings) and 60 s (3×3×3 k-mesh, spin-polarised) on 4 vCPUs (Intel Xeon).", "r²SCAN single point, 2 runs (19 atoms, 4×4×4 k-mesh, spin-polarised, light settings): 33 to 34 s each on 16 vCPUs (Intel Xeon).", "r²SCAN relaxation, 2 runs (19 atoms, 5 steps): 17 s (5×5×5 k-mesh) and 55 s (4×4×4 k-mesh, spin-polarised) on 16 vCPUs (Intel Xeon).", "r²SCAN single point, 9 runs: from 18 s (19 atoms, 32 k-points, light settings) to 15 min (38 atoms, 16 k-points, spin-polarised, light settings) on 4 vCPUs (Intel Xeon), summing to 35 min.", "r²SCAN single point (38 atoms, 108 k-points, spin-polarised): 14 min on 16 vCPUs (Intel Xeon).", "r²SCAN relaxation (38 atoms, 108 k-points, spin-polarised, 5 steps): 48 min on 16 vCPUs (Intel Xeon).", "r²SCAN single point with band energies (38 atoms, 108 k-points, bands at 42 k-points, spin-polarised): 12 min on 16 vCPUs (Intel Xeon).", "r²SCAN single point with density of states (38 atoms, 16 k-points, 128-point k-mesh for the density of states, spin-polarised): 5.7 min on 16 vCPUs (Intel Xeon).", "r²SCAN+SOC single point with density of states, with its SCF unconverged (38 atoms, 16 k-points, 128-point k-mesh for the density of states): 3.7 h on 16 vCPUs (Intel Xeon).", "r²SCAN+SOC single point with density of states (38 atoms, 16 k-points, 128-point k-mesh for the density of states): 2.3 h on 32 vCPUs (Intel Xeon).", "Together these used 159 vCPU-hours."]}}